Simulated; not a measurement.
{"formula": "Rb2NaMgF6", "space_group": "Fm-3m", "property": "plasma frequency and Fermi velocity", "method": {"name": "r²SCAN", "program": "The DFT code and BoltzTraP2 26.3.1", "known_error": "In our tests on 28 metals, its plasma frequencies missed the measured ones by 13% in the median and were mostly too high, most of all in the magnets Fe and FeSn, at 1.7 and 2.6 times the measured."}, "notes": ["BoltzTraP2 interpolated the bands from 328 irreducible k-points. The sums over the Fermi surface are at 300 K, without spin–orbit coupling. The plasma frequency is Drude's, unscreened. All electrons are taken to have one mean free path λ, which isn't calculated. Correlations that make electrons heavier are left out.", "These are the figures of the magnetic order that is given, and can change much with that order.", "The remaining notes are on the crystal's structure and ground state.", "r²SCAN can give a metal moments that are too large, or that the real one lacks, and can choose the wrong order."], "caution": "The crystal's structure or ground state is in some doubt; see the notes after the results.", "values": {"plasma_frequency_eV": 1.02, "rms_fermi_velocity_1e5_m_per_s": 0.75, "resistivity_times_mean_free_path_1e-16_ohm_m2": 37.4, "spin_polarisation_of_current_percent": -100}, "structure": {"cell": {"a": 8.457}, "sites": [["Rb", "8c", 0.25, 0.25, 0.25], ["Na", "4a", 0, 0, 0], ["Mg", "4b", 0.5, 0.5, 0.5], ["F", "24e", 0.2668, 0, 0]], "relaxed_in": "r²SCAN", "starting_structure": "a calculated one from the Alexandria database"}, "ground_state": {"method": "r²SCAN", "program": "dft", "energy_above_hull_meV_per_atom": 38, "magnetic_order": "ferromagnetic", "kind_of_order_is_decided_in_this_method": false}, "notes_on_the_results": {"notes": ["The mean plasma frequency is 0.00 eV for the majority spin and 1.02 eV for the minority spin, which add in squares. In these sums the two spins have 0.00 and 1.07 states per eV and atom. With one relaxation time, the current's spin polarisation is 100%, in favour of the minority spin.", "The remaining notes are on the crystal's structure and ground state.", "The magnetic order is undecided, since the lowest states are too close to rank with confidence.", "The crystal's carriers and moments are those of holes in its anions' p bands. A functional without exact exchange spreads such holes too far, and so can a hybrid on the same symmetric structure. A real crystal would probably trap them, on single anions or in bonds between two, and not be a magnetic metal."]}, "run_times": {"this_property": ["r²SCAN single point with band energies, 7 runs (10 atoms, 864 k-points, spin-polarised): from 6 s (bands at 56 k-points) to 16 s (bands at 320 k-points) on 16 vCPUs, summing to 71 s.", "BoltzTraP2, band interpolation and Boltzmann transport, 4 runs (10 atoms, 15 bands): from 7 s (29 irreducible k-points) to 14 s (328 irreducible k-points) on 4 vCPUs (Intel Xeon), summing to 36 s.", "Together these used 21 vCPU-minutes."]}}